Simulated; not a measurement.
{"formula": "BaAuZn2Al", "space_group": "Imm2", "property": "optical response and colour of a metal", "method": {"name": "r²SCAN", "program": "dft", "known_error": "In our tests on 21 metals, its reflectance near 633 nm missed the measured one by 4 percentage points in the median, but by 19 to 28 in copper, TiN and AuAl₂, and in an earlier test by 38 in VN."}, "notes": ["The spectrum is that of independent particles, without local fields or spin–orbit coupling. The free electrons' damping isn't calculated, but taken as 0.1 eV. The transitions between bands are smeared by 0.1 eV, and their lifetimes, which would smooth peaks and dips, are left out.", "A reflectance is a flat surface's at normal incidence, and the colour is that of its mirror reflection in daylight. They and ε are means over polarisations. The film is free-standing and has that mean ε, and the sunlight is AM1.5G. The sphere is far smaller than the wavelength, and a value for a range is a mean over photon energy.", "r²SCAN puts the filled d bands of Au too high, so any transitions from them begin too low, in a true metal by some tenths of an eV.", "The lowest plasmon is taken as the first energy at which ε₁ rises through zero with an ε₂ under 2, or under 5 if that zero is sharp. The strongest peak of energy loss can lie far higher. Over 8 eV ε₁ often grazes zero, so the plasmon can be many eV wide, and another zero could have counted. Its energy hasn't been tested against measurement."], "structure": {"cell": {"a": 4.474, "b": 4.524, "c": 11.099}, "sites": [["Ba", "2a", 0, 0, 0], ["Au", "2a", 0, 0, 0.3729], ["Zn", "2a", 0, 0, 0.6265], ["Zn", "2b", 0, 0.5, 0.2441], ["Al", "2b", 0, 0.5, 0.7505]], "relaxed_in": "r²SCAN", "starting_structure": "a calculated one from the Alexandria database"}, "values": {"unscreened_plasma_energy_of_free_electrons_eV": 4.62, "least_unscreened_plasma_energy_over_polarisations_eV": 4.06, "polarisation_of_plasmon_and_onset": "along a", "lowest_plasmon_eV": 9.87, "interband_onset_eV": null, "reflectance_percent": {"450 nm": 58, "550 nm": 64, "633 nm": 63, "650 nm": 64}, "permittivity_at_633_nm": {"ε1": -8.8, "ε2": 19}, "interband_ε2": {"0.5 eV": 51, "0.75 eV": 34, "1 eV": 38, "1.25 eV": 35, "1.5 eV": 30, "2 eV": 19, "3 eV": 8.7, "5 eV": 4.4}, "plasmonic_quality_−ε1/ε2_at_633_nm": 0.46, "colour_CIELAB": {"L*": 84, "a*": -1, "b*": 5, "C*": 5}, "sunlight_absorbed_by_an_opaque_piece_percent": 35, "daylight_through_a_10_nm_film_percent": 26, "width_of_hyperbolic_range_eV": 0.0, "absorption_of_a_small_sphere_in_water_um2_per_um3": {"400 to 700 nm": 20, "700 to 1350 nm": 4.2}, "mean_interband_ε2_from_800_to_2500_nm": 36}, "ground_state": {"method": "r²SCAN", "program": "dft", "energy_above_hull_meV_per_atom": 77, "magnetic_order": "none"}, "notes_on_the_results": {"notes": ["The free electrons' plasma energy is 4.62 eV (5.0 along a, 4.7 along b and 4.1 along c). The plasmon is given for light polarised along a, where the crystal conducts best. With the transitions between bands, the lowest plasmon lies at 9.87 eV, where that polarisation's ε₁ rises through zero and ε₂, with the free electrons' part, is 1.2.", "For light polarised along a, the ε₂ of the transitions between bands is already over 1 at 0.3 eV, the lowest energy that is looked at, so no onset is given. A clear window, in which it stays under 1 just above the plasmon, is looked for only where the plasmon lies under 5 eV.", "At 633 nm, depending on the polarisation, it reflects 64% along a, 61% along b and 65% along c, a contrast of 5 points by the unrounded values.", "The absorption of a small sphere of it in water has no strong, clear peak between 0.5 and 5 eV, but rises to 109 μm² per μm³ by 5 eV. The sphere's plasmon needs ε₁ near −3.5 and a small ε₂.", "From 0.90 eV to 1.36 eV, ε₁ is negative for one polarisation and positive for another, and that is the widest of several such stretches. But to count as hyperbolic it has to be larger in size than ε₂ in both, and no such range is 0.05 eV wide. Within that stretch it comes nearest at 1.09 eV, where ε is −25 + 54i along a, −3.4 + 42i along b and 14 + 30i along c."]}, "run_times": {"this_property": ["r²SCAN single point with independent-particle optics (5 atoms, 512 k-points, 68 bands, k·p interpolation between the k-points): 92 s on 4 vCPUs (Intel Xeon)."]}}